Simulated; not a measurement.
{"formula": "BaSm2CuO5", "space_group": "Pnma", "property": "relaxed structure and formation energy", "method": {"name": "r²SCAN", "program": "our DFT code", "known_error": "On compounds of trivalent lanthanides with 4f in the core in our tests, it missed measured volumes by 1.5% and five formation enthalpies by 0.1 eV per atom on average. Its competing phases and elements may have used any of our builds. Put on one zero, their energies agreed within 0.13 meV per atom in nine of ten, but about one magnetic run in fifty ended in another state."}, "notes": ["A learned potential took the relaxation's first steps, and DFT finished it. No distortion of lower symmetry was looked for, except any that an order of spins or orbitals brings, so the crystal may be unstable against one.", "The hull is built from a list of measured and predicted phases of these elements, in the same method. Most of those were relaxed by a learned potential and then loosely by DFT, which in a few left the potential's cell as it was.", "A label such as Sm1 counts that element's sites, in the structure's order.", "The formation energy is relative to bcc Ba, rhombohedral Sm, fcc Cu and O₂ molecules.", "Our list of phases has no other structure of this formula, so none was compared.", "Sm is calculated as trivalent, with its 4f electrons held in the core, so their moment and levels are left out. Its PAW file is pslibrary's, regenerated with an added f projector that was set by agreement with VASP.", "Holding 4f in the core leaves false steps in formation energy from one lanthanide to the next. In our tests against measurement, and relative to La₂O₃, the sesquioxides in plain r²SCAN are bound too weakly by 0.4 eV for each Pr, 0.25 for Nd and 0.1 for Sm, and too strongly by up to 0.1 for Tb to Er and 0.2 for Tm. Gd's and Lu's, with 4f in the valence, are 0.15 and 0.2 too weak on that scale. The steps are smaller in alloys. The energy above the hull mostly cancels these steps. A frozen 4f shell overstates the lanthanides' contraction. In our r²SCAN tests against measured cells, insulators' volumes were typically 2% too large with Pr or Nd and 1 to 2% too small with Dy to Tm, against 0.5% too large with Y, La or Lu. Sm's empty 4f level may really lie below the conduction band, and narrow the gap.", "Its gap is called direct or indirect in the zone of the magnetic cell, which is twice as large as the crystal's primitive cell and folds its bands.", "r²SCAN can choose the wrong magnetic order, or give one to a crystal that really has none."], "caution": "Some of these results are doubtful; see the notes after them.", "values": {"formation_energy_eV_per_atom": -2.918, "energy_above_hull_meV_per_atom": 0, "band_gap_eV": 1.59, "gap_is_direct": true, "least_direct_gap_eV": 1.59, "density_g_per_cm3": 7.44, "volume_Å3_per_atom": 14.43, "magnetic_order_without_4f_moments": "antiferromagnetic", "kind_of_order_is_decided_in_this_method": true, "net_moment_without_4f_moments_μB_per_formula_unit": 0.0, "dimensions_of_bonding": 3, "is_polar": false, "nearest_neighbours_Å": {"Cu–O": 1.98, "Sm–O": 2.35, "Ba–O": 2.59}, "neighbours": {"Ba": "11 O at 2.59 to 3.30 Å", "Sm1": "7 O (3 at 2.37, 2 at 2.38 and 2 at 2.40 Å)", "Sm2": "7 O at 2.35 to 2.43 Å and 1 Cu at 3.02 Å", "Cu": "5 O (2 at 1.98, 2 at 2.02 and 1 at 2.27 Å) and 2 Sm at 2.88 and 3.02 Å [CuO₅ square pyramid]", "O1": "1 Cu at 2.27 Å, 2 Sm at 2.35 and 2.37 Å and 3 Ba (1 at 2.59 and 2 at 2.88 Å)", "O2 and O3": "1 Cu at 1.98 to 2.02 Å, 3 Sm at 2.36 to 2.43 Å and 2 Ba at 2.98 to 3.30 Å"}, "shortest_distances_of_other_pairs_Å": {"Ba–Cu": 3.33, "Sm–Sm": 3.35, "Ba–Sm": 3.63, "Ba–Ba": 3.82}, "lowest_mixture_of_other_formulas": [{"formula": "Sm2O3", "space_group": "Ia-3", "share_of_atoms": 0.556, "formation_energy_eV_per_atom": -3.729, "structure_is_from": "the Materials Project"}, {"formula": "BaCuO2", "space_group": "Cmcm", "share_of_atoms": 0.444, "formation_energy_eV_per_atom": -1.864, "structure_is_from": "the Materials Project"}], "energy_above_that_mixture_meV_per_atom": -17}, "measured": ["Measured at an unlisted temperature: a = 12.405 Å, b = 5.744 Å and c = 7.283 Å (Schiffler and Müller-Buschbaum, Zeitschrift für anorganische und allgemeine Chemie, 1986; COD 2002374). The relaxed volume is 0.1% larger. In the measured cell, the relaxed fractional coordinates put every atom within 0.06 Å of its measured place.", "Measured: volume 14.42 Å³/atom (diffraction)."], "structure": {"cell": {"a": 12.366, "b": 5.757, "c": 7.298}, "sites": [["Ba", "4c", 0.0935, 0.25, 0.0679], ["Sm", "4c", 0.2118, 0.25, 0.6123], ["Sm", "4c", 0.4256, 0.25, 0.895], ["Cu", "4c", 0.3391, 0.25, 0.2823], ["O", "4c", 0.4019, 0.25, 0.5751], ["O", "8d", 0.0675, 0.5111, 0.6678], ["O", "8d", 0.2277, 0.0083, 0.349]], "relaxed_in": "r²SCAN", "before_relaxation": {"source": "a measured one from the Crystallography Open Database", "space_group": "Pnma", "cell": {"a": 12.405, "b": 5.744, "c": 7.283}, "sites": [["Ba", "4c", 0.0942, 0.25, 0.0679], ["Sm", "4c", 0.211, 0.25, 0.6146], ["Sm", "4c", 0.4261, 0.25, 0.8946], ["Cu", "4c", 0.3408, 0.25, 0.2868], ["O", "4c", 0.405, 0.25, 0.576], ["O", "8d", 0.063, 0.511, 0.668], ["O", "8d", 0.226, 0.006, 0.351]]}}, "notes_on_the_results": {"notes": ["Through its 11 O, Ba shares faces with 2 Ba, 6 Sm and 3 Cu, edges with 3 Sm and 1 Cu, and corners with 6 Ba and 5 Sm. Through its 7 O, Sm1 shares faces with 3 Ba, 1 Sm and 1 Cu, edges with 1 Ba, 3 Sm and 2 Cu, and corners with 3 Ba and 4 Sm. Through its 7 O, Sm2 shares faces with 3 Ba and 1 Sm, edges with 2 Ba, 5 Sm and 1 Cu, and corners with 2 Ba and 5 Cu. Through its 5 O, Cu shares faces with 3 Ba and 1 Sm, edges with 1 Ba and 3 Sm, and corners with 5 Sm.", "The relaxed crystal is itself among the listed phases, one from the Materials Project, and the Materials Project or the COD lists a sample in its space group.", "Without a U, the gap in r²SCAN of a compound with moments on an open d shell can be several times too narrow."]}, "run_times": {"relaxation_and_ground_state": ["The learned potential PET-OMat, first guess at the structure, which DFT may not use (36 atoms): 9 s on 4 vCPUs (Intel Xeon).", "Our DFT code, r²SCAN single point (36 atoms, 16 k-points, spin-polarised): 98 s on 4 vCPUs (AMD EPYC).", "Our DFT code, r²SCAN single point, 4 runs (spin-polarised): from 12 s (36 atoms, 24 k-points, light settings) to 34 s (36 atoms, 105 k-points) on 16 vCPUs (AMD EPYC), summing to 1.7 min.", "Our DFT code, r²SCAN relaxation (36 atoms, 40 k-points, spin-polarised, 5 steps): 72 s on 16 vCPUs (Intel Xeon).", "Our DFT code, r²SCAN single point, 4 runs (36 atoms, 16 k-points, light settings): from 20 s to 38 s (spin-polarised) on 4 vCPUs (AMD EPYC), summing to 2.0 min.", "Our DFT code, r²SCAN single point, 12 runs (spin-polarised): from 12 s (36 atoms, 16 k-points, light settings) to 65 s (72 atoms, 45 k-points) on 16 vCPUs, summing to 5.9 min.", "Our DFT code, r²SCAN single point with band energies, 3 runs (72 atoms, 45 k-points, spin-polarised): from 82 s (bands at 23 k-points) to 2.2 min (bands at 55 k-points) on 16 vCPUs (AMD EPYC), summing to 5.2 min.", "Together these used 4.0 vCPU-hours."]}}